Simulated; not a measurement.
{"formula": "PbGeI4", "space_group": "C2/m", "property": "effective masses", "method": {"name": "r²SCAN+rVV10 without spin–orbit coupling or phonons, as the bare bands' conductivity masses, averaged over each edge's carriers at 300 K", "program": "The DFT code and BoltzTraP2 26.3.1", "known_error": "Without spin–orbit coupling, masses in compounds of Tl, Pb, Bi, Po or At can be far off, and in our tests on two lead chalcogenides were about four times the measured ones or more."}, "notes": ["The layers lie in the bc plane.", "A carrier's mass is the harmonic mean over directions.", "The distance to the next band is the least at one k-point, among the states within 0.1 eV of the edge.", "Spin–orbit coupling on its heavy atoms can change the masses markedly.", "Coordinates of k are in the reciprocal axes of the conventional cell.", "The remaining notes are on the crystal's structure and ground state.", "Without spin–orbit coupling, the gap in r²SCAN+rVV10 of a halide of Tl or Pb is typically about 10% too narrow.", "With spin–orbit coupling a gap in r²SCAN+rVV10 is usually too narrow, so it needn't be nearer the real one than the gap without."], "structure": {"cell": {"a": 14.219, "b": 4.362, "c": 7.69, "beta": 100.65}, "sites": [["Pb", "2a", 0, 0, 0], ["Ge", "2d", 0, 0.5, 0.5], ["I", "4i", 0.1258, 0, 0.3931], ["I", "4i", 0.367, 0, 0.1438]], "relaxed_in": "r²SCAN+rVV10", "starting_structure": "a calculated one from the Alexandria database"}, "values": {"electron_mass_mₑ": 0.39, "electron_masses_by_direction_mₑ": {"along b": 0.25, "along c": 0.31, "normal to the bc plane": 2.6}, "electron_mass_within_layers_mₑ": 0.27, "electron_density_of_states_mass_mₑ": 0.53, "effective_density_of_conduction_states_at_300_K_per_cm3": 9.7e+18, "conduction_bottom_at": "zone-boundary point k = (1, 0, 0)", "distance_to_the_next_conduction_band_eV": 0.38, "hole_mass_mₑ": 1.2, "hole_masses_by_direction_mₑ": {"at 7° from the normal to the bc plane": 1.1, "along b": 1.1, "at 7° from c": 1.8}, "hole_mass_within_layers_mₑ": 1.4, "hole_density_of_states_mass_mₑ": 2.8, "effective_density_of_valence_states_at_300_K_per_cm3": 1.2e+20, "valence_top_at": "zone-boundary point k = (1, 0, 0)", "distance_to_the_next_valence_band_eV": 0.01}, "ground_state": {"method": "r²SCAN+rVV10", "program": "dft", "energy_above_hull_meV_per_atom": 11, "magnetic_order": "none"}, "run_times": {"this_property": ["r²SCAN+rVV10 single point with band energies, 2 runs (6 atoms, 48 k-points): 12 s (bands at 1 k-point) and 26 s (bands at 69 k-points) on 4 vCPUs (Intel Xeon).", "r²SCAN+rVV10 single point with band energies, 4 runs (6 atoms, 48 k-points): from 10 s (bands at 270 k-points) to 15 s (bands at 320 k-points) on 16 vCPUs (Intel Xeon), summing to 48 s.", "BoltzTraP2, band interpolation and Boltzmann transport (6 atoms, 4 bands, 600 irreducible k-points): 3 s on 4 vCPUs (AMD EPYC).", "Together these used 16 vCPU-minutes."]}}